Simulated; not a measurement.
{"formula": "Mn2IrS6", "space_group": "P-1", "property": "refractive index and optical absorption", "method": {"name": "r²SCAN+rVV10 by independent particles, moved to HSE06's gap, without excitons, local fields, phonons or spin–orbit coupling", "program": "dft", "known_error": "We have no test on magnets, and in our tests on 54 other crystals with direct gaps over 1.2 eV, it missed the refractive index measured below the gap by 3% on average."}, "notes": ["HSE06 can hold up moments and open a false gap in a compound that is really a metal, as many with one d electron or a mixed valence are.", "The onsets share the error of HSE06's gap. In our tests on 44 magnetic insulators of 3d metals, HSE06 missed the measured gap, mostly an edge of absorption, by 0.7 eV on average, and was usually too wide.", "The remaining notes are on the crystal's structure and ground state.", "r²SCAN+rVV10 can choose the wrong magnetic order, or give one to a crystal that really has none."], "caution": "Some of these results are doubtful; see the notes after them.", "values": {"refractive_index_at_long_wavelengths": 3.84, "electronic_permittivity": 14.7, "refractive_index_at_589_nm": 4.02, "refractive_index_at_589_nm_by_polarisation": {"at 25° from c": 3.41, "at 33° from b": 4.07, "perpendicular to the bc plane": 4.51}, "birefringence_at_long_wavelengths": 1.185, "birefringence_at_589_nm": 1.093, "abbe_number": null, "onset_of_direct_absorption_at_1_per_μm_eV": 0.72, "onset_above_band_gap_eV": 0.0, "onset_of_direct_absorption_at_10_per_μm_eV": 1.33, "direct_absorption_at_589_nm_per_μm": 29, "efficiency_of_an_ideal_solar_cell_0.5_μm_thick_by_direct_absorption_percent": 23.8}, "structure": {"cell": {"a": 6.533, "b": 7.678, "c": 7.791, "alpha": 97.86, "beta": 102.36, "gamma": 115.08}, "sites": [["Mn", "2i", 0.234, 0.1549, 0.1531], ["Mn", "2i", 0.2485, 0.8302, 0.8364], ["Ir", "2i", 0.2822, 0.4987, 0.4991], ["S", "2i", 0.116, 0.7234, 0.5156], ["S", "2i", 0.1269, 0.4064, 0.1723], ["S", "2i", 0.1281, 0.0759, 0.8365], ["S", "2i", 0.3597, 0.2288, 0.4737], ["S", "2i", 0.378, 0.9244, 0.1532], ["S", "2i", 0.391, 0.5975, 0.8235]], "relaxed_in": "r²SCAN+rVV10", "starting_structure": "a calculated one from the Alexandria database"}, "ground_state": {"method": "r²SCAN+rVV10", "program": "dft", "energy_above_hull_meV_per_atom": 64, "magnetic_order": "antiferromagnetic"}, "notes_on_the_results": {"notes": ["Every transition is moved up by 0.49 eV, which makes the least direct gap 0.71 eV, as in HSE06. That is also its band gap.", "The transition across r²SCAN+rVV10's least direct gap is weak: its Kane energy 2|p|²/m is 0.10 eV, as a mean over polarisations. The first transition at that point whose mean Kane energy is 1 eV or more lies 1.76 eV higher.", "Some polarisation reaches 1 per μm at 0.71 eV, and at 1.11 eV all of them do, a spread of 0.40 eV. The first polarisation lies at 38° from c and the last at 38° from b, 88° apart.", "Up to 8 eV, the mean ε₂, smoothed by 0.1 eV, has a peak of 13 at 2.6 eV.", "Light of 589 nm lies above the direct gap, so the index there is the real part of a complex one, which we haven't tested and which can change fast with the wavelength. The mean index doesn't rise from 656 nm to 486, where it is 4.08 and 3.72, so it has no Abbe number.", "Sunlight (AM1.5G) offers 59.9 mA/cm² above the band gap of 0.71 eV, of which a film 500 nm thick on a mirror, with no reflection at its front, absorbs 59.2. With only the radiative loss of a perfect absorber with that gap, a film's efficiency would be 23.8%. That is as uncertain as the absorption near the edge.", "The shift exceeds the gap that it corrects, so the strength of the absorption near the edge is uncertain. Where that absorption is strong, the index is uncertain too, even at long wavelengths. In a magnet one shift for all transitions is crude, and those within an ion's own shell, which colour many such crystals, are missing. Local fields would lower the index and the absorption most for light polarised perpendicular to its layers. In our tests on four layered semiconductors, that index less the one within the layers was 0.2 to 0.6 too high, so a large birefringence may be half the real one, and a small one many times too small or of the wrong sign. If p, d or f levels of Ir form a band edge, spin–orbit coupling mixes them, which can brighten a weak or forbidden transition, though not one that parity forbids, and can shrink the spread between polarisations.", "The remaining notes are on the crystal's structure and ground state.", "The crystal's relaxation began in space group C2/m with 9 atoms in the primitive cell, and didn't keep that symmetry.", "Against the structure on which the magnetic orders were first compared, the lowest one's relaxation shifts atoms by up to 0.22 Å.", "The ground state's band edges weren't searched for again with spin–orbit coupling, so its gap with that may be too wide.", "Calculated moments can open a gap as narrow as this crystal's in one that is really a metal, as r²SCAN's do in TaSe₂, though a real gap may also be wider."]}, "run_times": {"this_property": ["HSE06 single point with band energies, 3 runs (36 atoms, 12 k-points, spin-polarised): from 66 s (bands at 4 k-points) to 82 s (bands at 7 k-points) on 32 vCPUs (AMD EPYC), summing to 3.6 min.", "PBEsol+U single point, 6 runs (36 atoms, 6 k-points, spin-polarised): 17 to 27 s each on 4 vCPUs (AMD EPYC), summing to 2.2 min.", "PBEsol+U search for the lowest filling of the orbitals (36 atoms, 6 k-points, spin-polarised, light settings): 35 s on 4 vCPUs (AMD EPYC).", "r²SCAN+rVV10 single point with independent-particle optics (36 atoms, 160 k-points, 357 bands, k·p interpolation between the k-points, spin-polarised): 9.2 min on 16 vCPUs (AMD EPYC).", "r²SCAN+rVV10 single point with independent-particle optics (36 atoms, 160 k-points, 1 k-point for the optics, 103 empty bands, spin-polarised): 6.9 min on 16 vCPUs (AMD EPYC).", "Together these used 6.4 vCPU-hours."]}}